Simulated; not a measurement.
{"formula": "Hf2IrAu3", "space_group": "P4mm", "property": "Mössbauer parameters", "of": {"nucleus": "197Au"}, "method": {"name": "r²SCAN", "program": "dft", "known_error": "Those of linear gold(I) were 11 to 38% too small, and those of square-planar gold(III) up to 1.9 mm/s off, most of all where the measured one is near zero."}, "notes": ["Spin–orbit coupling is left out, which can move the gradients at and beside Hf, Ir and Au. In our tests it moved some heavy elements' by next to nothing, and Bi's in Bi₂Se₃ by over half.", "The line was fitted to shifts from −1.47 to +2.45 mm/s, so one outside that range may be further off."], "values": {"sites": {"Au1": {"isomer_shift_mm_per_s": null, "quadrupole_splitting_mm_per_s": -2.04, "Vzz_1e21_V_per_m2": -19.2, "asymmetry": 0, "Vzz_axis": "along c (along its bonds to Hf and Ir)"}, "Au2": {"isomer_shift_mm_per_s": null, "quadrupole_splitting_mm_per_s": -1.26, "Vzz_1e21_V_per_m2": -11.9, "asymmetry": 0, "Vzz_axis": "along c (along its bonds to Au and Hf)"}, "Au3": {"isomer_shift_mm_per_s": null, "quadrupole_splitting_mm_per_s": -1.04, "Vzz_1e21_V_per_m2": -9.81, "asymmetry": 0, "Vzz_axis": "along c (along its bonds to Au and Hf)"}}}, "structure": {"cell": {"a": 3.516, "c": 8.68}, "sites": [["Hf", "1a", 0, 0, 0], ["Hf", "1b", 0.5, 0.5, 0.4788], ["Ir", "1a", 0, 0, 0.3321], ["Au", "1a", 0, 0, 0.6598], ["Au", "1b", 0.5, 0.5, 0.1556], ["Au", "1b", 0.5, 0.5, 0.8281]], "relaxed_in": "r²SCAN", "starting_structure": "a calculated one from the Open Quantum Materials Database"}, "ground_state": {"method": "r²SCAN", "program": "dft", "energy_above_hull_meV_per_atom": 12, "magnetic_order": "none"}, "notes_on_the_results": {"notes": ["The parameters are for atoms at rest. Velocities are for the γ ray of 77.3 keV. The splitting has the sign of eQVzz, for the ground level's tabulated quadrupole moment Q of +547 mb (Stone, IAEA, INDC(NDS)-0833, 2021). A site's number counts its element's sites in the structure's order.", "At Au1 the isomer shift comes out as +3.60 mm/s.", "At Au2 the isomer shift comes out as +4.41 mm/s.", "At Au3 the isomer shift comes out as +3.92 mm/s.", "By Löwdin's projections in the DFT code, Au1's d orbitals hold 9.59 electrons, and dxy + dx²−y² − (dxz + dyz)/2 − dz² is +0.04, with z along the axis of Vzz; Au2's d orbitals hold 9.49 electrons, and dxy + dx²−y² − (dxz + dyz)/2 − dz² is +0.03, with z along the axis of Vzz; Au3's d orbitals hold 9.56 electrons, and dxy + dx²−y² − (dxz + dyz)/2 − dz² is +0.03, with z along the axis of Vzz. These counts move charge from anions to cations, so they compare only between sites with like neighbours, and to about 0.03 electron. A positive imbalance makes Vzz more positive, but uneven p orbitals, which aren't counted, often outweigh it.", "The isomer shift is against a source in Pt, from the density at the nucleus by a straight line that is fitted to the measured shifts of 12 sites. It misses those by nearly a fifth of their range, so the shift isn't given as a value."]}, "run_times": {"this_property": ["r²SCAN single point with electric field gradients (6 atoms, 3,888 k-points): 2.0 min on 4 vCPUs (Intel Xeon).", "r²SCAN single point with electric field gradients on a coarser k-mesh as a check (6 atoms, 1,620 k-points): 68 s on 4 vCPUs (Intel Xeon).", "r²SCAN single point (6 atoms, 784 k-points): 26 s on 4 vCPUs (AMD EPYC).", "Together these used 14 vCPU-minutes."]}}